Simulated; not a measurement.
{"formula": "DyPaS4", "space_group": "P2/m", "property": "band gap", "method": {"name": "HSE06, without phonons or spin–orbit coupling, but for the values that name the coupling", "program": "our DFT code", "known_error": "In our three tests on gaps that end in an empty f level, HSE06 without spin–orbit coupling lay 0 to 1.1 eV above the measured optical gap."}, "notes": ["Real 4f levels can lie within the gap, and absorb light below it.", "Coordinates of k are in the reciprocal axes of the conventional cell.", "The remaining notes are on the crystal's structure and ground state.", "Few compounds of Pa have been made, so a missing competing phase is likelier than usual.", "Dy is calculated as trivalent, with its 4f electrons held in the core, so their moment and levels are left out. Its PAW file is pslibrary's, regenerated with an added f projector that was set by agreement with VASP.", "The ground state's values with spin–orbit coupling are our DFT code's without it, plus the changes that VASP finds in r²SCAN, since our DFT code can't add it with our PAW files that hold 4f electrons in the core."], "caution": "The crystal's structure or ground state is in some doubt; see the notes after the results.", "structure": {"cell": {"a": 6.131, "b": 4.058, "c": 6.885, "beta": 111.2}, "sites": [["Dy", "1a", 0, 0, 0], ["Pa", "1f", 0, 0.5, 0.5], ["S", "2m", 0.2418, 0, 0.7334], ["S", "2n", 0.2366, 0.5, 0.2535]], "relaxed_in": "r²SCAN+rVV10", "starting_structure": "a calculated one from the Alexandria database"}, "values": {"band_gap_eV": 2.39, "gap_type": "indirect", "valence_top_at": "zone-boundary point k = (0, 0, 0.5)", "conduction_bottom_at": "zone-boundary point k = (0.5, 0.5, 0)", "least_direct_gap_eV": 2.63, "least_direct_gap_at": "zone-boundary point k = (0, 0, 0.5)", "band_gap_with_spin_orbit_eV": 2.16, "least_direct_gap_with_spin_orbit_eV": 2.42}, "ground_state": {"method": "r²SCAN+rVV10", "program": "our DFT code", "energy_above_hull_meV_per_atom": 58, "band_gap_eV": 1.64, "band_gap_with_spin_orbit_eV": 1.41, "magnetic_order_without_4f_moments": "none"}, "notes_on_the_results": {"notes": ["The gap with spin–orbit coupling is HSE06's, less the 0.23 eV that the coupling takes from the gap in VASP's r²SCAN on this structure. That is only an estimate, and may be too wide, since VASP's band edges weren't searched for. The least direct gap with it is estimated in the same way. The coupling can't be added in our DFT code, since our PAW files with 4f electrons in the core are only scalar-relativistic.", "The remaining notes are on the crystal's structure and ground state.", "The ground state's band edges weren't searched for again with spin–orbit coupling, so its gap with that may be too wide."]}, "run_times": {"this_property": ["Our DFT code, HSE06 single point with band energies (6 atoms, 54 k-points, bands at 9 k-points): 73 s on 16 vCPUs (Intel Xeon)."]}}